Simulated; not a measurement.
{"formula": "Sr2CaInN", "space_group": "P4/mmm", "property": "magnetic ground state among collinear orders", "method": {"name": "r²SCAN+rVV10", "program": "dft", "known_error": "On metals with no moment on V to Ni or in an f shell in our tests, it told rightly whether a magnet has a net moment or is an antiferromagnet in 4 of 7, gave moments to 7 of 18 that have no magnetic order, and made weak magnets' moments several times too large. Its competing phases and elements may have used any of our builds. Put on one zero, their energies agreed within 0.13 meV per atom in nine of ten, but about one magnetic run in fifty ended in another state."}, "notes": ["The moments are spins alone, and a site's is that within a sphere whose radius is about 0.4 of its atom's shortest bond.", "r²SCAN+rVV10 can give a metal moments that are too large, or that the real one lacks, and can choose the wrong order."], "caution": "Some of these results are doubtful; see the notes after them.", "values": {"magnetic_order": "antiferromagnetic", "kind_of_order_is_decided_in_this_method": true, "net_moment_μB_per_formula_unit": 0.0, "site_moments_μB": {"In": [0.49, -0.49]}, "list_of_orders": [{"order": "the ground state's order (spins opposed in all of the In–In pairs at 4.85 Å and none at 5.30 Å)", "energy_meV_per_magnetic_atom": -48}, {"order": "spins opposed in all of the In–In pairs at 4.85 Å and half at 5.30 Å (0.4 μB on In)", "energy_meV_per_magnetic_atom": -28}, {"order": "spins opposed in all of the In–In pairs at 4.85 Å and all at 5.30 Å (0.3 μB on In)", "energy_meV_per_magnetic_atom": -18.4}, {"order": "parallel spins (0.3 μB on In)", "energy_meV_per_magnetic_atom": 0}]}, "structure": {"cell": {"a": 5.301, "c": 4.85}, "sites": [["Sr", "2e", 0, 0.5, 0.5], ["Ca", "1a", 0, 0, 0], ["In", "1c", 0.5, 0.5, 0], ["N", "1b", 0, 0, 0.5]], "relaxed_in": "r²SCAN+rVV10", "starting_structure": "a calculated one from the Alexandria database"}, "ground_state": {"method": "r²SCAN+rVV10", "program": "dft", "energy_above_hull_meV_per_atom": 61}, "notes_on_the_results": {"notes": ["By their coarse meshes of k-points, the list's energies can be several meV off.", "Spins are opposed in all of the In–In pairs at 4.85 Å and in none at 5.30 Å. The spins form alternating (001) layers, 4.8 Å apart.", "This is the lowest state found from seven collinear starts. The list's distances and energies, per In, are from rougher runs with fewer k-points, on the structure relaxed from parallel spins. With the full k-points, and relaxed only where that promised a gain, this state lies 53 meV per In below parallel spins. Relaxing this order promised next to no gain, so its structure is the one to which the parallel start relaxed. The list leaves out further states, from +8.4 up."]}}